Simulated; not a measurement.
{"material": "V₃Ge on AlGaN₂(000-1)", "family": "contacts to nitride semiconductors", "design": {"semiconductor": "AlGaN2", "face": "(000-1)", "contact": "V3Ge"}, "name": "V₃Ge on AlGaN₂(000-1)", "semiconductor": "AlGaN2", "semiconductor_face": "(000-1)", "contact": "V3Ge", "contact_structure": "relaxed from COD 1538974", "contact_space_group": "Pm-3n", "spin": "none, so any magnetic order is left out", "terminating_element": null, "segregated_element": null, "method": "Periodic cells of alternating semiconductor and contact, each with two interfaces and its own orientation of the contact, which takes the strain. The learned potential PET-MAD chose each cell's endings and arrangement. Our DFT code then relaxed all but the semiconductor's middle in r²SCAN (PAW, 480 eV). A barrier joins r²SCAN's Fermi level to the bulk's HSE06 band edges through the electrostatic potential in that middle, with spin–orbit coupling in the valence edge. It is the named face's, and the interface energy is the mean of that face's and the opposite one's. The interface energy is against the bulk semiconductor and the strained contact, whose strain energy is the learned potential's, at the chemical potentials given, which are in the middle of any range that is left free, and against the pure element for any added atoms. That with no reservoir has each cell at the potentials that favour it least, of those that the two crystals allow with the difference between the two mixed elements held as given. A relaxation has settled once its forces are under 0.12 eV/Å and the next step promises under 0.03 eV, or once they are under 0.35 eV/Å and two steps have gained under 0.03 eV.", "check_against_measurements": {"summary": "This method failed its comparison with measurements on such contacts. Against published electron barriers of 13 contacts on GaN and AlN, it was 1.16 eV off (root mean square), though studies of n-type and p-type layers differ by more than that among themselves. Within one study, the difference between two contacts was 1.00 eV off, which is worse than the 0.42 eV of predicting none. AlGaN₂, BN, most compounds and interface energies are unchecked. That comparison came before the search was made to favour stoichiometric faces, and a rerun of most of its cases was still worse than predicting none. The calculated gaps of GaN and AlN are 3.15 and 5.61 eV, against a measured 3.43 (Liu et al., MRS Proceedings) and 6.02 (Physical Review B 82, 075208, 2010). So these values are this method's, and aren't known to be a real contact's.", "properties": {}}, "notes": ["across this face the ordered alloy is a stack of pure planes, and each face is tried with only three of its four endings, so which parent compound's layer the contact meets, and a surplus of up to a plane, needn't be a preference", "on this polar face the barrier is rough, as the potential's slope in the semiconductor's middle is followed in a straight line to the face", "every interface is clean and at 0 K; the search lets the outer 3 to 4 Å of each crystal mix, which for a reactive metal can take up most or all of the contact, as that may be only 11 Å thick", "the search is short and can miss the lowest arrangement, and the barriers have no image lowering or band bending", "the k-mesh is shifted to leave out the zone's centre, so states at a band's very edge aren't sampled; a negative barrier means that the Fermi level lies in the band, and its size is rough", "VASP supplied the band edges' small steps from the k-mesh to the true extrema, and the spin–orbit shift", "the two mixed elements' chemical potentials differ as the energies of formation of AlN and GaN do, or as nearly as the contact allows", "in choosing the cells, any more or less N than a stoichiometric face has was priced at whichever end of the semiconductor's range of chemical potentials favours it least", "AlGaN₂ is an ordered crystal, which stands for the alloy with equal parts", "the search could add or remove outer atoms, so the element that meets the contact needn't be the one that usually ends this face"], "caution": "Some of these results are doubtful; see the notes after them.", "electron_barrier_eV": 1.72, "hole_barrier_eV": 2.47, "hse06_band_gap_eV": 4.18, "interface_energy_J_per_m2": 0.67, "interface_energy_with_no_reservoir_J_per_m2": 1.41, "values_are": "means over the cells", "cells_without_a_result": 0, "barrier_standard_error_eV": 0.19, "barrier_standard_error_is": "from the 0.27 eV by which such a contact's cells usually scatter", "chemical_potentials_against_the_elements_eV": {"Al": -2.6, "Ga": -0.65, "N": -0.65, "V": -0.26, "Ge": -0.77}, "cells": [{"contact_face": "(111)", "contact_strains_percent": [-6.1, -6.1], "area_angstrom2": 34.3, "formula": "Al16Ga17Ge8N36V28", "electron_barrier_eV": 1.67, "hole_barrier_eV": 2.51, "interface_energy_J_per_m2": 0.64, "rough_electron_barrier_at_the_opposite_face_eV": 1.62, "k_mesh": [6, 6, 1], "largest_force_eV_per_angstrom": 0.105, "relaxation_settled": true, "thickest_mixed_layer_angstrom": 0.2, "contact_atoms": 36, "contact_atoms_over_3.6_angstrom_from_the_semiconductors": 19, "structure_from_the_learned_potential": {"lattice_angstrom": [[6.291, 0.0, 0.0], [3.145, 5.448, 0.0], [-2.087, -0.942, 35.454]], "species": ["V", "V", "V", "Ge", "V", "V", "V", "Ge", "V", "V", "V", "V", "N", "N", "N", "N", "N", "Ga", "Ga", "N", "Ga", "N", "Ga", "Al", "Al", "Al", "Al", "N", "N", "N", "N", "Ga", "Ga", "Ga", "Ga", "N", "N", "N", "N", "Al", "Al", "Al", "Al", "N", "N", "N", "N", "Ga", "Ga", "Ga", "Ga", "N", "N", "N", "N", "Al", "Al", "Al", "Al", "N", "N", "N", "N", "Ga", "Ga", "Ga", "Ga", "N", "N", "N", "N", "Al", "Al", "Al", "Al", "N", "N", "N", "N", "Ga", "V", "V", "V", "N", "Ge", "V", "V", "V", "Ge", "V", "V", "V", "Ge", "V", "V", "V", "Ge", "V", "V", "V", "Ge", "V", "V", "V", "Ge"], "cartesian_positions_angstrom": [[8.498, 3.52, -14.028], [6.28, 4.886, -13.634], [6.191, 2.404, -13.628], [0.569, -0.009, -13.36], [4.309, 3.365, -12.27], [4.802, 0.679, -12.076], [2.104, 1.362, -12.094], [7.781, 3.678, -11.706], [6.13, 2.241, -10.495], [6.137, 5.016, -10.414], [3.346, 5.065, -10.306], [3.379, 2.187, -10.243], [4.73, 3.633, -10.366], [1.59, 1.03, -10.012], [4.758, 0.796, -9.941], [6.288, 5.433, -7.319], [3.16, 5.469, -7.295], [4.721, 0.92, -7.883], [1.587, 0.951, -7.902], [7.864, 2.732, -7.232], [6.321, 3.594, -8.027], [4.713, 2.745, -7.296], [3.108, 3.64, -7.989], [0.005, -0.001, -5.367], [7.865, 2.728, -5.351], [6.288, 5.437, -5.379], [4.718, 2.731, -5.385], [4.715, 0.906, -4.835], [6.287, 3.633, -4.814], [1.576, 0.903, -4.82], [3.149, 3.637, -4.814], [4.718, 0.908, -2.846], [6.291, 3.632, -2.846], [1.573, 0.908, -2.846], [3.145, 3.632, -2.846], [0.0, 0.0, -2.178], [7.864, 2.724, -2.178], [6.291, 5.448, -2.178], [4.718, 2.724, -2.178], [0.0, 0.0, -0.286], [7.864, 2.724, -0.286], [6.291, 5.448, -0.286], [4.718, 2.724, -0.286], [4.718, 0.908, 0.286], [6.291, 3.632, 0.286], [1.573, 0.908, 0.286], [3.145, 3.632, 0.286], [4.718, 0.908, 2.252], [6.291, 3.632, 2.252], [1.573, 0.908, 2.252], [3.145, 3.632, 2.252], [0.0, 0.0, 2.919], [7.864, 2.724, 2.919], [6.291, 5.448, 2.919], [4.718, 2.724, 2.919], [0.002, 0.002, 4.804], [7.866, 2.723, 4.805], [6.29, 5.448, 4.809], [4.72, 2.725, 4.803], [4.72, 0.91, 5.388], [6.292, 3.628, 5.391], [1.57, 0.909, 5.398], [3.147, 3.633, 5.394], [4.72, 0.911, 7.334], [6.296, 3.623, 7.34], [3.148, 3.64, 7.343], [1.564, 0.911, 7.354], [6.294, 5.443, 7.986], [1.584, 2.733, 8.038], [4.716, 2.726, 8.038], [6.277, 0.001, 8.046], [6.295, 5.442, 9.842], [1.61, 2.733, 9.914], [4.711, 2.718, 9.91], [6.262, 0.007, 9.929], [1.582, 0.897, 10.385], [6.314, 3.642, 10.469], [4.663, 0.898, 10.519], [3.166, 3.648, 10.582], [1.801, 0.743, 12.289], [6.126, 3.437, 12.364], [4.491, 1.211, 12.485], [3.693, 3.575, 12.501], [6.275, 1.668, 12.665], [7.965, 4.478, 13.82], [6.511, 0.933, 14.374], [5.509, 4.971, 14.404], [2.588, 2.112, 14.425], [4.869, 2.687, 15.155], [4.09, 0.368, 15.864], [3.221, 4.475, 15.871], [7.255, 3.136, 15.89], [1.712, 0.837, 16.576], [3.34, 2.656, 17.298], [5.622, 3.99, 17.306], [5.63, 1.342, 17.302], [8.011, 4.477, 18.047], [3.231, 0.855, 18.777], [4.106, 4.984, 18.781], [7.254, 2.156, 18.785], [4.838, 2.656, 19.461], [6.413, 4.501, 20.126], [5.644, 0.38, 20.19], [2.508, 3.12, 20.213], [1.747, 0.803, 21.08]]}, "structure_relaxed_in_r2scan": {"lattice_angstrom": [[6.291, 0.0, 0.0], [3.145, 5.448, 0.0], [-2.167, -0.869, 35.415]], "species": ["V", "V", "V", "Ge", "V", "V", "V", "Ge", "V", "V", "V", "V", "N", "N", "N", "N", "N", "Ga", "Ga", "N", "Ga", "N", "Ga", "Al", "Al", "Al", "Al", "N", "N", "N", "N", "Ga", "Ga", "Ga", "Ga", "N", "N", "N", "N", "Al", "Al", "Al", "Al", "N", "N", "N", "N", "Ga", "Ga", "Ga", "Ga", "N", "N", "N", "N", "Al", "Al", "Al", "Al", "N", "N", "N", "N", "Ga", "Ga", "Ga", "Ga", "N", "N", "N", "N", "Al", "Al", "Al", "Al", "N", "N", "N", "N", "Ga", "V", "V", "V", "N", "Ge", "V", "V", "V", "Ge", "V", "V", "V", "Ge", "V", "V", "V", "Ge", "V", "V", "V", "Ge", "V", "V", "V", "Ge"], "cartesian_positions_angstrom": [[8.579, 3.485, -14.092], [6.317, 4.832, -13.719], [6.249, 2.349, -13.703], [0.648, -0.055, -13.42], [4.333, 3.308, -12.346], [4.863, 0.654, -12.11], [2.082, 1.306, -12.061], [7.787, 3.649, -11.795], [6.127, 2.278, -10.514], [6.168, 5.011, -10.487], [3.326, 5.063, -10.369], [3.374, 2.195, -10.274], [4.712, 3.644, -10.432], [1.59, 1.012, -9.985], [4.757, 0.806, -9.941], [6.285, 5.427, -7.313], [3.154, 5.469, -7.281], [4.717, 0.919, -7.886], [1.58, 0.945, -7.912], [7.861, 2.729, -7.232], [6.313, 3.585, -8.043], [4.704, 2.745, -7.285], [3.102, 3.648, -8.019], [0.002, 0.0, -5.375], [7.861, 2.729, -5.362], [6.286, 5.436, -5.391], [4.712, 2.734, -5.392], [4.712, 0.908, -4.823], [6.285, 3.633, -4.803], [1.576, 0.904, -4.809], [3.144, 3.639, -4.801], [4.718, 0.908, -2.846], [6.291, 3.632, -2.846], [1.573, 0.908, -2.846], [3.145, 3.632, -2.846], [0.0, 0.0, -2.178], [7.864, 2.724, -2.178], [6.291, 5.448, -2.178], [4.718, 2.724, -2.178], [0.0, 0.0, -0.286], [7.864, 2.724, -0.286], [6.291, 5.448, -0.286], [4.718, 2.724, -0.286], [4.718, 0.908, 0.286], [6.291, 3.632, 0.286], [1.573, 0.908, 0.286], [3.145, 3.632, 0.286], [4.718, 0.908, 2.252], [6.291, 3.632, 2.252], [1.573, 0.908, 2.252], [3.145, 3.632, 2.252], [0.0, 0.0, 2.919], [7.864, 2.724, 2.919], [6.291, 5.448, 2.919], [4.718, 2.724, 2.919], [0.004, 0.0, 4.811], [7.868, 2.721, 4.812], [6.291, 5.446, 4.817], [4.722, 2.722, 4.809], [4.722, 0.908, 5.383], [6.295, 3.625, 5.385], [1.572, 0.908, 5.396], [3.151, 3.632, 5.389], [4.723, 0.907, 7.341], [6.301, 3.615, 7.344], [3.159, 3.635, 7.35], [1.57, 0.908, 7.364], [6.299, 5.433, 7.974], [1.593, 2.731, 8.024], [4.725, 2.718, 8.028], [6.281, -0.002, 8.031], [6.298, 5.422, 9.845], [1.632, 2.74, 9.922], [4.717, 2.709, 9.931], [6.261, 0.002, 9.936], [1.59, 0.897, 10.356], [6.324, 3.627, 10.472], [4.654, 0.886, 10.51], [3.19, 3.653, 10.57], [1.798, 0.768, 12.249], [6.155, 3.382, 12.38], [4.475, 1.2, 12.504], [3.724, 3.576, 12.524], [6.263, 1.596, 12.611], [7.963, 4.472, 13.759], [6.503, 0.894, 14.334], [5.508, 4.994, 14.323], [2.579, 2.146, 14.367], [4.858, 2.706, 15.063], [4.071, 0.397, 15.772], [3.218, 4.496, 15.801], [7.226, 3.14, 15.791], [1.706, 0.86, 16.512], [3.316, 2.673, 17.206], [5.599, 4.019, 17.221], [5.623, 1.352, 17.216], [7.986, 4.492, 17.948], [3.232, 0.882, 18.685], [4.07, 4.994, 18.686], [7.209, 2.178, 18.69], [4.818, 2.679, 19.363], [6.388, 4.518, 20.038], [5.622, 0.406, 20.096], [2.482, 3.142, 20.103], [1.728, 0.826, 20.951]]}}, {"contact_face": "(111)", "contact_strains_percent": [-6.1, -6.1], "area_angstrom2": 34.3, "formula": "Al16Ga16Ge8N36V27", "electron_barrier_eV": 1.76, "hole_barrier_eV": 2.42, "interface_energy_J_per_m2": 0.69, "rough_electron_barrier_at_the_opposite_face_eV": 1.3, "k_mesh": [6, 6, 1], "largest_force_eV_per_angstrom": 0.073, "relaxation_settled": true, "thickest_mixed_layer_angstrom": 1.1, "contact_atoms": 35, "contact_atoms_over_3.6_angstrom_from_the_semiconductors": 20, "structure_from_the_learned_potential": {"lattice_angstrom": [[6.291, 0.0, 0.0], [3.145, 5.448, 0.0], [-2.138, -1.658, 34.693]], "species": ["V", "V", "V", "Ge", "V", "V", "V", "N", "V", "V", "N", "N", "V", "N", "Ga", "Ga", "N", "N", "N", "N", "Ga", "Ga", "Al", "Al", "Al", "Al", "N", "N", "N", "N", "Ga", "Ga", "Ga", "Ga", "N", "N", "N", "N", "Al", "Al", "Al", "Al", "N", "N", "N", "N", "Ga", "Ga", "Ga", "Ga", "N", "N", "N", "N", "Al", "Al", "Al", "Al", "N", "N", "N", "N", "Ga", "Ga", "Ga", "Ga", "N", "N", "N", "N", "Al", "Al", "Al", "Al", "N", "N", "N", "N", "Ge", "V", "V", "V", "Ge", "V", "V", "V", "Ge", "V", "V", "V", "Ge", "V", "V", "V", "Ge", "V", "V", "V", "Ge", "V", "V", "V", "Ge"], "cartesian_positions_angstrom": [[6.048, 4.786, -13.343], [6.011, 2.181, -13.277], [3.825, 3.511, -13.243], [2.129, 1.657, -12.813], [4.395, 1.07, -11.912], [7.688, 3.891, -11.851], [9.986, 5.481, -11.739], [3.322, 3.73, -11.311], [6.132, 5.38, -10.41], [6.092, 2.031, -10.403], [1.313, 0.896, -9.985], [6.977, 3.7, -9.946], [2.538, 2.556, -10.12], [4.285, 1.351, -9.904], [6.38, 3.64, -7.908], [4.68, 0.97, -7.96], [1.59, 2.67, -7.252], [4.779, 2.769, -7.276], [6.27, 5.461, -7.325], [6.215, -0.012, -7.298], [1.491, 0.862, -7.907], [3.167, 3.629, -7.972], [-0.022, -0.006, -5.375], [7.876, 2.709, -5.354], [6.288, 5.45, -5.378], [4.738, 2.737, -5.372], [4.708, 0.915, -4.831], [6.308, 3.639, -4.822], [1.563, 0.89, -4.828], [3.152, 3.629, -4.824], [4.718, 0.908, -2.846], [6.291, 3.632, -2.846], [1.573, 0.908, -2.846], [3.145, 3.632, -2.846], [0.0, 0.0, -2.178], [7.864, 2.724, -2.178], [6.291, 5.448, -2.178], [4.718, 2.724, -2.178], [0.0, 0.0, -0.286], [7.864, 2.724, -0.286], [6.291, 5.448, -0.286], [4.718, 2.724, -0.286], [4.718, 0.908, 0.286], [6.291, 3.632, 0.286], [1.573, 0.908, 0.286], [3.145, 3.632, 0.286], [4.718, 0.908, 2.252], [6.291, 3.632, 2.252], [1.573, 0.908, 2.252], [3.145, 3.632, 2.252], [0.0, 0.0, 2.919], [7.864, 2.724, 2.919], [6.291, 5.448, 2.919], [4.718, 2.724, 2.919], [0.001, 0.001, 4.799], [7.865, 2.726, 4.806], [6.29, 5.448, 4.806], [4.72, 2.723, 4.806], [4.721, 0.904, 5.394], [6.291, 3.632, 5.393], [1.568, 0.908, 5.394], [3.148, 3.636, 5.394], [3.155, 3.646, 7.343], [1.558, 0.912, 7.342], [4.724, 0.895, 7.343], [6.291, 3.633, 7.341], [3.133, 0.009, 8.01], [1.585, 2.732, 8.011], [4.717, 2.711, 8.011], [3.145, 5.45, 8.083], [3.11, 0.03, 9.87], [1.616, 2.743, 9.87], [4.713, 2.68, 9.871], [0.002, 0.003, 9.991], [6.291, 3.633, 10.342], [3.194, 3.616, 10.537], [4.679, 0.877, 10.537], [1.566, 0.96, 10.537], [6.292, 3.637, 12.228], [3.472, 3.251, 12.466], [1.743, 1.388, 12.467], [4.219, 0.816, 12.465], [-0.002, 0.002, 13.59], [5.482, 2.326, 14.131], [7.824, 3.582, 14.132], [5.561, 4.986, 14.131], [3.145, 1.816, 14.765], [3.904, 4.101, 15.59], [0.786, 1.332, 15.592], [7.887, 5.462, 15.592], [6.288, 3.631, 16.28], [4.662, 1.823, 17.005], [2.392, 0.498, 17.006], [2.38, 3.125, 17.006], [3.146, 5.448, 17.748], [7.056, 2.326, 18.478], [7.041, 4.947, 18.473], [4.774, 3.625, 18.484], [3.142, 1.81, 19.198], [4.695, 5.448, 19.898], [2.376, 4.107, 19.894], [5.517, 1.348, 19.888], [6.315, 3.628, 20.672]]}, "structure_relaxed_in_r2scan": {"lattice_angstrom": [[6.291, 0.0, 0.0], [3.145, 5.448, 0.0], [-2.164, -1.646, 34.59]], "species": ["V", "V", "V", "Ge", "V", "V", "V", "N", "V", "V", "N", "N", "V", "N", "Ga", "Ga", "N", "N", "N", "N", "Ga", "Ga", "Al", "Al", "Al", "Al", "N", "N", "N", "N", "Ga", "Ga", "Ga", "Ga", "N", "N", "N", "N", "Al", "Al", "Al", "Al", "N", "N", "N", "N", "Ga", "Ga", "Ga", "Ga", "N", "N", "N", "N", "Al", "Al", "Al", "Al", "N", "N", "N", "N", "Ga", "Ga", "Ga", "Ga", "N", "N", "N", "N", "Al", "Al", "Al", "Al", "N", "N", "N", "N", "Ge", "V", "V", "V", "Ge", "V", "V", "V", "Ge", "V", "V", "V", "Ge", "V", "V", "V", "Ge", "V", "V", "V", "Ge", "V", "V", "V", "Ge"], "cartesian_positions_angstrom": [[6.058, 4.759, -13.293], [6.025, 2.168, -13.216], [3.846, 3.502, -13.176], [2.168, 1.65, -12.782], [4.4, 1.044, -11.912], [7.714, 3.904, -11.823], [10.01, 5.526, -11.696], [3.336, 3.82, -11.218], [6.086, 5.406, -10.479], [6.022, 2.105, -10.399], [1.256, 0.938, -9.957], [6.942, 3.725, -9.92], [2.522, 2.542, -10.161], [4.274, 1.37, -9.905], [6.397, 3.645, -7.903], [4.674, 0.98, -7.968], [1.593, 2.665, -7.23], [4.787, 2.778, -7.271], [6.27, 5.467, -7.31], [6.205, -0.014, -7.293], [1.485, 0.866, -7.91], [3.17, 3.625, -8.026], [-0.025, -0.008, -5.389], [7.875, 2.707, -5.359], [6.286, 5.453, -5.384], [4.737, 2.74, -5.383], [4.708, 0.918, -4.816], [6.308, 3.642, -4.805], [1.56, 0.889, -4.81], [3.152, 3.629, -4.807], [4.718, 0.908, -2.846], [6.291, 3.632, -2.846], [1.573, 0.908, -2.846], [3.145, 3.632, -2.846], [0.0, 0.0, -2.178], [7.864, 2.724, -2.178], [6.291, 5.448, -2.178], [4.718, 2.724, -2.178], [0.0, 0.0, -0.286], [7.864, 2.724, -0.286], [6.291, 5.448, -0.286], [4.718, 2.724, -0.286], [4.718, 0.908, 0.286], [6.291, 3.632, 0.286], [1.573, 0.908, 0.286], [3.145, 3.632, 0.286], [4.718, 0.908, 2.252], [6.291, 3.632, 2.252], [1.573, 0.908, 2.252], [3.145, 3.632, 2.252], [0.0, 0.0, 2.919], [7.864, 2.724, 2.919], [6.291, 5.448, 2.919], [4.718, 2.724, 2.919], [-0.0, 0.0, 4.809], [7.864, 2.726, 4.817], [6.288, 5.448, 4.817], [4.72, 2.723, 4.817], [4.72, 0.903, 5.385], [6.291, 3.632, 5.386], [1.567, 0.909, 5.385], [3.148, 3.637, 5.385], [3.157, 3.645, 7.349], [1.555, 0.912, 7.349], [4.723, 0.892, 7.349], [6.29, 3.632, 7.352], [3.13, 0.009, 7.989], [1.587, 2.733, 7.989], [4.718, 2.707, 7.989], [3.145, 5.448, 8.064], [3.101, 0.03, 9.876], [1.62, 2.748, 9.877], [4.714, 2.672, 9.876], [-0.001, 0.0, 10.007], [6.29, 3.633, 10.307], [3.2, 3.61, 10.515], [4.67, 0.872, 10.515], [1.564, 0.968, 10.515], [6.29, 3.634, 12.195], [3.468, 3.26, 12.476], [1.734, 1.371, 12.476], [4.234, 0.816, 12.477], [-0.001, -0.001, 13.578], [5.495, 2.304, 14.099], [7.84, 3.601, 14.098], [5.539, 4.986, 14.101], [3.147, 1.815, 14.764], [3.91, 4.094, 15.564], [0.794, 1.336, 15.564], [7.876, 5.457, 15.564], [6.291, 3.628, 16.238], [4.689, 1.829, 16.962], [2.39, 0.479, 16.965], [2.367, 3.131, 16.963], [3.146, 5.446, 17.703], [7.06, 2.321, 18.434], [7.045, 4.95, 18.418], [4.751, 3.611, 18.426], [3.142, 1.804, 19.132], [4.698, 5.459, 19.84], [2.376, 4.101, 19.843], [5.519, 1.34, 19.833], [6.3, 3.629, 20.588]]}}], "notes_on_the_results": {"notes": ["in cells 1 and 2 the two interfaces together hold much more N than the semiconductor's formula gives, as the search could add and remove atoms; a real contact with less N to draw on could have another barrier", "the search could add or remove atoms at the chemical potentials given, as if from a reservoir, and the interface energy includes what that gained; had the two crystals been their only source, with pure elements left over or the alloy's proportions shifted, the same cells would give 1.41 J/m², or less if those elements reacted in turn"]}, "run_times": ["structure search with the learned potential PET-MAD, 2 runs (103 to 105 atoms): 531 to 677 s each on 16 vCPUs (AMD EPYC).", "r²SCAN relaxation in our DFT code, 2 runs (103 to 105 atoms): 227 to 384 s each on 16 vCPUs (Intel Xeon).", "r²SCAN single point in our DFT code (105 atoms): 896 s on 16 vCPUs (Intel Xeon).", "r²SCAN single point in our DFT code (103 atoms): 470 s on 16 vCPUs (Intel Xeon)."]}